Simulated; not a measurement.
{"formula": "Ba6Ag5In", "space_group": "Immm", "property": "relaxed structure and formation energy", "method": {"name": "r²SCAN", "program": "dft", "known_error": "On alloys and other crystals with few anions or none in our tests, it missed measured formation enthalpies by 0.05 eV per atom and volumes by 1.5% on average. Its competing phases and elements may have used any of our builds. Put on one zero, their energies agreed within 0.13 meV per atom in nine of ten, but about one magnetic run in fifty ended in another state."}, "notes": ["A learned potential took the relaxation's first steps, and DFT finished it. No distortion of lower symmetry was looked for, except any that an order of spins or orbitals brings, so the crystal may be unstable against one.", "The hull is built from a list of measured and predicted phases of these elements, in the same method. Most of those were relaxed by a learned potential and then loosely by DFT, which in a few left the potential's cell as it was.", "In our tests the cohesive energies of 22 transition metals missed by 0.4 eV per atom on average, and a compound carries its elements' errors in proportion.", "The states at the Fermi level are averaged over about 0.1 eV.", "A label such as Ba1 counts that element's sites, in the structure's order.", "The formation energy is relative to bcc Ba, fcc Ag and tetragonal In.", "Our list of phases has no other structure of this formula, so none was compared."], "values": {"formation_energy_eV_per_atom": -0.275, "energy_above_hull_meV_per_atom": 43, "cohesive_energy_eV_per_atom": 2.69, "band_gap_eV": 0.0, "states_at_fermi_level_per_eV_per_atom": 0.85, "unenhanced_sommerfeld_coefficient_mJ_per_K2_per_mol_of_atoms": 2.01, "density_g_per_cm3": 5.86, "volume_Å3_per_atom": 34.89, "magnetic_order": "none", "dimensions_of_bonding": 3, "is_polar": false, "nearest_neighbours_Å": {"Ba–Ag": 3.51, "Ba–In": 3.59}, "neighbours": {"Ba1": "6 Ag (2 at 3.51, 2 at 3.53 and 2 at 3.55 Å), 2 In at 3.59 Å and 5 Ba (1 at 4.04 and 4 at 4.12 Å)", "Ba2": "7 Ag at 3.55 to 3.64 Å, 1 In at 3.59 Å and 6 Ba at 4.07 to 4.16 Å", "Ag1": "8 Ba (4 at 3.53 and 4 at 3.58 Å)", "Ag2": "8 Ba (4 at 3.55 and 4 at 3.56 Å) [cube]", "Ag3": "8 Ba (2 at 3.51, 4 at 3.57 and 2 at 3.64 Å)", "In": "8 Ba at 3.59 Å"}, "lowest_mixture_of_other_formulas": [{"formula": "BaAg", "space_group": "Pnma", "share_of_atoms": 0.833, "formation_energy_eV_per_atom": -0.267, "structure_is_from": "the Materials Project"}, {"formula": "BaIn", "space_group": "Cmcm", "share_of_atoms": 0.167, "formation_energy_eV_per_atom": -0.579, "structure_is_from": "the Materials Project"}], "energy_above_that_mixture_meV_per_atom": 43}, "structure": {"cell": {"a": 5.794, "b": 8.29, "c": 17.437}, "sites": [["Ba", "4g", 0, 0.2436, 0], ["Ba", "8l", 0, 0.2509, 0.332], ["Ag", "2b", 0, 0.5, 0.5], ["Ag", "4i", 0, 0, 0.1672], ["Ag", "4j", 0.5, 0, 0.34], ["In", "2c", 0.5, 0.5, 0]], "relaxed_in": "r²SCAN", "before_relaxation": {"source": "a calculated one from the Alexandria database", "space_group": "Immm", "cell": {"a": 5.867, "b": 8.325, "c": 17.633}, "sites": [["Ba", "4g", 0, 0.2451, 0], ["Ba", "8l", 0, 0.2509, 0.3325], ["Ag", "2b", 0, 0.5, 0.5], ["Ag", "4i", 0, 0, 0.168], ["Ag", "4j", 0.5, 0, 0.3386], ["In", "2c", 0.5, 0.5, 0]]}}, "notes_on_the_results": {"notes": ["The relaxed crystal is itself among the listed phases, one from Alexandria.", "No lower state came from starting with parallel spins."]}, "run_times": {"relaxation_and_ground_state": ["The learned potential PET-MAD, first guess at the structure, which DFT may not use (12 atoms): 16 s on 4 vCPUs (AMD EPYC).", "r²SCAN single point, 5 runs (12 atoms): from 8 s (72 k-points, light settings) to 46 s (72 k-points, spin-polarised, light settings) on 4 vCPUs, summing to 1.9 min.", "r²SCAN relaxation (12 atoms, 120 k-points, 4 steps): 9 s on 16 vCPUs (AMD EPYC).", "r²SCAN single point with band energies (12 atoms, 120 k-points, bands at 108 k-points): 14 s on 16 vCPUs (AMD EPYC).", "Together these used 15 vCPU-minutes."]}}